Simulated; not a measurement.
{"formula": "MgNi3Si6", "space_group": "R-3m", "property": "relaxed structure and formation energy", "method": {"name": "r²SCAN", "program": "dft", "known_error": "On alloys and other crystals with few anions or none in our tests, it missed measured formation enthalpies by 0.05 eV per atom and volumes by 1.5% on average. Its competing phases and elements may have used one too. Put on one zero, their energies agreed within 0.13 meV per atom in nine of ten, but about one magnetic run in fifty ended in another state."}, "notes": ["A learned potential took the relaxation's first steps, and DFT finished it. No distortion of lower symmetry was looked for, except any that an order of spins or orbitals brings, so the crystal may be unstable against one.", "The hull is built from a list of measured and predicted phases of these elements, in the same method. Most of those were relaxed by a learned potential and then loosely by DFT, which in a few left the potential's cell as it was.", "In our tests the cohesive energies of 22 transition metals missed by 0.4 eV per atom on average, and a compound carries its elements' errors in proportion.", "The states at the Fermi level are averaged over about 0.1 eV.", "A label such as Ni1 counts that element's sites, in the structure's order.", "The formation energy is relative to hcp Mg, ferromagnetic fcc Ni and diamond Si.", "Our list of phases has no other structure of this formula, so none was compared."], "structure": {"cell": {"a": 3.779, "c": 34.291}, "sites": [["Mg", "3a", 0, 0, 0], ["Ni", "3b", 0, 0, 0.5], ["Ni", "6c", 0, 0, 0.0776], ["Si", "6c", 0, 0, 0.1441], ["Si", "6c", 0, 0, 0.28], ["Si", "6c", 0, 0, 0.4311]], "relaxed_in": "r²SCAN", "before_relaxation": {"source": "a guess, made by putting other elements into another crystal's structure, and relaxing or resizing it with learned potentials", "space_group": "R-3m", "cell": {"a": 3.783, "c": 34.257}, "sites": [["Mg", "3a", 0, 0, 0], ["Ni", "3b", 0, 0, 0.5], ["Ni", "6c", 0, 0, 0.0773], ["Si", "6c", 0, 0, 0.144], ["Si", "6c", 0, 0, 0.2802], ["Si", "6c", 0, 0, 0.431]]}}, "values": {"formation_energy_eV_per_atom": -0.349, "energy_above_hull_meV_per_atom": 0, "cohesive_energy_eV_per_atom": 4.72, "band_gap_eV": 0.0, "states_at_fermi_level_per_eV_per_atom": 0.21, "unenhanced_sommerfeld_coefficient_mJ_per_K2_per_mol_of_atoms": 0.5, "density_g_per_cm3": 4.33, "volume_Å3_per_atom": 14.13, "magnetic_order": "none", "dimensions_of_bonding": 3, "is_polar": false, "nearest_neighbours_Å": {"Ni–Si": 2.28, "Mg–Ni": 2.66}, "neighbours": {"Mg": "2 Ni at 2.66 Å and 6 Si at 2.85 Å", "Ni1": "8 Si (6 at 2.32 and 2 at 2.36 Å) [cube]", "Ni2": "7 Si (1 at 2.28, 3 at 2.29 and 3 at 2.34 Å) and 1 Mg at 2.66 Å", "Si1": "4 Ni (1 at 2.28 and 3 at 2.32 Å) and 6 Si (3 at 2.68 and 3 at 2.70 Å)", "Si2": "3 Ni at 2.34 Å, 3 Si at 2.66 Å and 3 Mg at 2.85 Å", "Si3": "4 Ni (3 at 2.29 and 1 at 2.36 Å) and 6 Si (3 at 2.66 and 3 at 2.70 Å)"}, "shortest_distances_of_other_pairs_Å": {"Ni–Ni": 3.75, "Mg–Mg": 3.78}, "lowest_mixture_of_other_formulas": [{"formula": "NiSi2", "space_group": "Fm-3m", "share_of_atoms": 0.8, "formation_energy_eV_per_atom": -0.351, "structure_is_from": "the Materials Project"}, {"formula": "Mg2Si", "space_group": "Fm-3m", "share_of_atoms": 0.1, "formation_energy_eV_per_atom": -0.204, "structure_is_from": "the Materials Project"}, {"formula": "MgNiSi", "space_group": "Pnma", "share_of_atoms": 0.1, "formation_energy_eV_per_atom": -0.431, "structure_is_by_analogy": true}], "energy_above_that_mixture_meV_per_atom": -5}, "notes_on_the_results": {"notes": ["The relaxed crystal is itself among the listed phases, one built by analogy with a form of Ni₃AuSi₆.", "No lower state came from starting with parallel spins."]}, "run_times": {"relaxation_and_ground_state": ["The learned potential PET-OMat, first guess at the structure, which DFT may not use (10 atoms): 12 s on 4 vCPUs (Intel Xeon).", "r²SCAN single point, 5 runs (10 atoms): from 7 s (256 k-points, light settings) to 14 s (784 k-points) on 4 vCPUs (AMD EPYC), summing to 53 s.", "r²SCAN relaxation (10 atoms, 338 k-points, 6 steps): 8 s on 16 vCPUs (AMD EPYC).", "r²SCAN single point with band energies (10 atoms, 432 k-points, bands at 160 k-points): 9 s on 16 vCPUs (AMD EPYC).", "Together these used 8.9 vCPU-minutes."]}}